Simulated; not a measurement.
{"material": "amorphous Zr₀.₇P₀.₃O₁.₈₄N₀.₂ on 4H-SiC", "family": "amorphous insulators on GaN and silicon carbide", "design": {"channel": "4H-SiC", "host": "Zr", "guest": "P", "share": 0.3, "nitrogen": 0.1}, "what": "one periodic stack of amorphous Zr₀.₇P₀.₃O₁.₈₄N₀.₂ and 4H-SiC(0001), with two interfaces", "formula": "Zr23C120H24N8O71P10Si120", "method": "Quenched from the melt with the learned potential PET-MAD, and partly relaxed in r²SCAN with the channel's inner planes held. The barriers use this stack's line-up, HSE06 edges for the channel, and dielectric-dependent PBE0 edges for the vibrating glass. The channel is two mirrored halves, whose backs are capped with hydrogen and face each other across a gap.", "check_against_measurements": {"summary": "Barriers for holes were compared with 18 photoemission values from three groups, mostly of simple oxides on GaN. A change of insulator within one group's values was 0.63 eV off, against 1.03 eV for predicting no change, but among the metal oxides alone it was hardly better than predicting no change. Barriers for electrons failed the same check (1.6 eV off, no better than no change), and oxynitrides, the interface's own dipole and the other properties are unchecked.", "properties": {"barrier for holes": {"bar": "missed, with an error in a change of 0.63 eV, where 0.5 was allowed and predicting no change gives 1.03", "least_change_taken_as_resolved": "0.65 eV"}}, "failed": {"barrier for electrons": "an error in a change of 1.63 eV, against a bar of 0.50 and 1.60 for predicting no change"}}, "known_limit": "Against 12 measured cases on GaN and SiC, ten of this method's conduction edges were within about 0.8 eV, as often high as low. MgO's was about 3 eV too low, and that of an oxide of Al and Ti 1.5 eV too high. So a change in the barrier for electrons between insulators was no better than predicting none.", "caveats": ["By our own rule, a cell is partly crystallised if its cations' strongest Bragg peak is over half a perfect crystal's. Glassy ones have 0.15 to 0.4 of it, and some lie between.", "The hybrid's gaps of these glasses can miss those of real films by about 2 eV either way. Silica's is 9.9 eV against a measured 8.9 (Afanas'ev and Stesmans, 2000), and MgO's barriers on GaN are 2.3 eV for holes and 0.1 for electrons, against a measured 1.2 and 2.8 (Supardan and colleagues, 2019)."], "quench_ps": 13.8, "partly_crystallised": false, "strongest_bragg_peak_of_the_cations": 0.298, "barriers_ev": {"electrons": 1.665, "holes": 1.169}, "r2scan_gap_at_one_k_point_ev": 1.853, "largest_force_left_ev_angstrom": 0.141, "structure_from_learned_potential": {"lattice_angstrom": [[9.228, 5.328, 0.0], [-9.228, 5.328, 0.0], [0.0, 0.0, 44.889]], "sites_fractional": [["Si", 0.0035, 0.5079, 0.6099], ["Si", 0.1701, 0.8355, 0.6085], ["Si", 0.999, 0.9977, 0.6123], ["Si", 0.1707, 0.3344, 0.6107], ["Si", 0.3337, 0.6693, 0.6084], ["Si", 0.3373, 0.1717, 0.6098], ["Si", 0.5011, 0.4995, 0.6099], ["Si", 0.6698, 0.8357, 0.6124], ["Si", 0.503, 0.0059, 0.6123], ["Si", 0.6734, 0.3352, 0.612], ["Si", 0.8333, 0.6632, 0.6115], ["Si", 0.8361, 0.1667, 0.612], ["C", 0.1698, 0.6701, 0.5942], ["C", 0.3361, 0.0047, 0.597], ["C", 0.1668, 0.166, 0.5974], ["C", 0.335, 0.5014, 0.5964], ["C", 0.5031, 0.837, 0.5981], ["C", 0.5043, 0.3351, 0.5965], ["C", 0.6671, 0.6676, 0.5978], ["C", 0.8352, 0.0, 0.5971], ["C", 0.6699, 0.1676, 0.5971], ["C", 0.8349, 0.5003, 0.596], ["C", 0.0006, 0.833, 0.5974], ["C", 0.0039, 0.3367, 0.5983], ["Si", 0.1667, 0.667, 0.5533], ["Si", 0.3342, 0.0013, 0.5544], ["Si", 0.166, 0.1661, 0.5546], ["Si", 0.3333, 0.5, 0.5541], ["Si", 0.5012, 0.8348, 0.555], ["Si", 0.5012, 0.3336, 0.5544], ["Si", 0.6667, 0.6668, 0.5549], ["Si", 0.8334, 0.9998, 0.555], ["Si", 0.6673, 0.1668, 0.555], ["Si", 0.8333, 0.4998, 0.5544], ["Si", 0.9996, 0.833, 0.5548], ["Si", 0.0005, 0.3337, 0.555], ["C", 0.1667, 0.5, 0.5405], ["C", 0.3333, 0.8333, 0.5405], ["C", 0.1667, 1.0, 0.5405], ["C", 0.3333, 0.3333, 0.5405], ["C", 0.5, 0.6667, 0.5405], ["C", 0.5, 0.1667, 0.5405], ["C", 0.6667, 0.5, 0.5405], ["C", 0.8333, 0.8333, 0.5405], ["C", 0.6667, 1.0, 0.5405], ["C", 0.8333, 0.3333, 0.5405], ["C", 0.0, 0.6667, 0.5405], ["C", 0.0, 0.1667, 0.5405], ["Si", 0.1667, 0.5, 0.4983], ["Si", 0.3333, 0.8333, 0.4983], ["Si", 0.1667, 1.0, 0.4983], ["Si", 0.3333, 0.3333, 0.4983], ["Si", 0.5, 0.6667, 0.4983], ["Si", 0.5, 0.1667, 0.4983], ["Si", 0.6667, 0.5, 0.4983], ["Si", 0.8333, 0.8333, 0.4983], ["Si", 0.6667, 1.0, 0.4983], ["Si", 0.8333, 0.3333, 0.4983], ["Si", 0.0, 0.6667, 0.4983], ["Si", 0.0, 0.1667, 0.4983], ["C", 0.1667, 0.6667, 0.4843], ["C", 0.3333, 0.0, 0.4843], ["C", 0.1667, 0.1667, 0.4843], ["C", 0.3333, 0.5, 0.4843], ["C", 0.5, 0.8333, 0.4843], ["C", 0.5, 0.3333, 0.4843], ["C", 0.6667, 0.6667, 0.4843], ["C", 0.8333, 0.0, 0.4843], ["C", 0.6667, 0.1667, 0.4843], ["C", 0.8333, 0.5, 0.4843], ["C", 0.0, 0.8333, 0.4843], ["C", 0.0, 0.3333, 0.4843], ["Si", 0.1667, 0.6667, 0.4422], ["Si", 0.3333, 0.0, 0.4422], ["Si", 0.1667, 0.1667, 0.4422], ["Si", 0.3333, 0.5, 0.4422], ["Si", 0.5, 0.8333, 0.4422], ["Si", 0.5, 0.3333, 0.4422], ["Si", 0.6667, 0.6667, 0.4422], ["Si", 0.8333, 0.0, 0.4422], ["Si", 0.6667, 0.1667, 0.4422], ["Si", 0.8333, 0.5, 0.4422], ["Si", 0.0, 0.8333, 0.4422], ["Si", 0.0, 0.3333, 0.4422], ["C", 1.0, 0.5, 0.4283], ["C", 0.1667, 0.8333, 0.4283], ["C", 0.0, 0.0, 0.4283], ["C", 0.1667, 0.3333, 0.4283], ["C", 0.3333, 0.6667, 0.4283], ["C", 0.3333, 0.1667, 0.4283], ["C", 0.5, 0.5, 0.4283], ["C", 0.6667, 0.8333, 0.4283], ["C", 0.5, 1.0, 0.4283], ["C", 0.6667, 0.3333, 0.4283], ["C", 0.8333, 0.6667, 0.4283], ["C", 0.8333, 0.1667, 0.4283], ["Si", 1.0, 0.5, 0.3861], ["Si", 0.1667, 0.8333, 0.3861], ["Si", 0.0, 0.0, 0.3861], ["Si", 0.1667, 0.3333, 0.3861], ["Si", 0.3333, 0.6667, 0.3861], ["Si", 0.3333, 0.1667, 0.3861], ["Si", 0.5, 0.5, 0.3861], ["Si", 0.6667, 0.8333, 0.3861], ["Si", 0.5, 1.0, 0.3861], ["Si", 0.6667, 0.3333, 0.3861], ["Si", 0.8333, 0.6667, 0.3861], ["Si", 0.8333, 0.1667, 0.3861], ["C", 0.1667, 0.6667, 0.3721], ["C", 0.3333, 0.0, 0.3721], ["C", 0.1667, 0.1667, 0.3721], ["C", 0.3333, 0.5, 0.3721], ["C", 0.5, 0.8333, 0.3721], ["C", 0.5, 0.3333, 0.3721], ["C", 0.6667, 0.6667, 0.3721], ["C", 0.8333, 0.0, 0.3721], ["C", 0.6667, 0.1667, 0.3721], ["C", 0.8333, 0.5, 0.3721], ["C", 0.0, 0.8333, 0.3721], ["C", 0.0, 0.3333, 0.3721], ["H", 0.1667, 0.6667, 0.3482], ["H", 0.3333, 0.0, 0.3482], ["H", 0.1667, 0.1667, 0.3482], ["H", 0.3333, 0.5, 0.3482], ["H", 0.5, 0.8333, 0.3482], ["H", 0.5, 0.3333, 0.3482], ["H", 0.6667, 0.6667, 0.3482], ["H", 0.8333, 0.0, 0.3482], ["H", 0.6667, 0.1667, 0.3482], ["H", 0.8333, 0.5, 0.3482], ["H", 0.0, 0.8333, 0.3482], ["H", 0.0, 0.3333, 0.3482], ["Si", 0.0052, 0.5025, 0.0004], ["Si", 0.1737, 0.8391, 0.0011], ["Si", 0.0006, 0.0061, 0.9976], ["Si", 0.1723, 0.3406, 0.9995], ["Si", 0.3392, 0.6746, 0.0015], ["Si", 0.3398, 0.1757, 0.9985], ["Si", 0.508, 0.5049, 0.0004], ["Si", 0.6731, 0.8397, 0.0002], ["Si", 0.5034, 0.0043, 0.0025], ["Si", 0.6687, 0.3386, 0.0007], ["Si", 0.8373, 0.6688, 0.0015], ["Si", 0.8392, 0.1716, 0.9992], ["C", 0.1702, 0.6704, 0.0143], ["C", 0.3369, 0.0069, 0.0143], ["C", 0.1702, 0.1711, 0.0123], ["C", 0.3401, 0.5071, 0.0133], ["C", 0.5053, 0.8381, 0.0148], ["C", 0.5033, 0.3376, 0.0147], ["C", 0.6718, 0.672, 0.0144], ["C", 0.8367, 0.0051, 0.0141], ["C", 0.6708, 0.1713, 0.0132], ["C", 0.8382, 0.5024, 0.0144], ["C", 0.0053, 0.839, 0.0125], ["C", 0.0043, 0.3371, 0.0141], ["Si", 0.1669, 0.6669, 0.0565], ["Si", 0.3336, 0.0017, 0.0564], ["Si", 0.167, 0.1672, 0.0552], ["Si", 0.3345, 0.5011, 0.056], ["Si", 0.5012, 0.8339, 0.0567], ["Si", 0.5002, 0.3338, 0.0563], ["Si", 0.6674, 0.6675, 0.0563], ["Si", 0.8342, 0.0011, 0.0559], ["Si", 0.6676, 0.1675, 0.056], ["Si", 0.834, 0.5001, 0.0564], ["Si", 0.0011, 0.8349, 0.0557], ["Si", 0.0005, 0.3335, 0.056], ["C", 0.1667, 0.5, 0.07], ["C", 0.3333, 0.8333, 0.07], ["C", 0.1667, 1.0, 0.07], ["C", 0.3333, 0.3333, 0.07], ["C", 0.5, 0.6667, 0.07], ["C", 0.5, 0.1667, 0.07], ["C", 0.6667, 0.5, 0.07], ["C", 0.8333, 0.8333, 0.07], ["C", 0.6667, 1.0, 0.07], ["C", 0.8333, 0.3333, 0.07], ["C", 0.0, 0.6667, 0.07], ["C", 0.0, 0.1667, 0.07], ["Si", 0.1667, 0.5, 0.1122], ["Si", 0.3333, 0.8333, 0.1122], ["Si", 0.1667, 1.0, 0.1122], ["Si", 0.3333, 0.3333, 0.1122], ["Si", 0.5, 0.6667, 0.1122], ["Si", 0.5, 0.1667, 0.1122], ["Si", 0.6667, 0.5, 0.1122], ["Si", 0.8333, 0.8333, 0.1122], ["Si", 0.6667, 1.0, 0.1122], ["Si", 0.8333, 0.3333, 0.1122], ["Si", 0.0, 0.6667, 0.1122], ["Si", 0.0, 0.1667, 0.1122], ["C", 0.1667, 0.6667, 0.1262], ["C", 0.3333, 0.0, 0.1262], ["C", 0.1667, 0.1667, 0.1262], ["C", 0.3333, 0.5, 0.1262], ["C", 0.5, 0.8333, 0.1262], ["C", 0.5, 0.3333, 0.1262], ["C", 0.6667, 0.6667, 0.1262], ["C", 0.8333, 0.0, 0.1262], ["C", 0.6667, 0.1667, 0.1262], ["C", 0.8333, 0.5, 0.1262], ["C", 0.0, 0.8333, 0.1262], ["C", 0.0, 0.3333, 0.1262], ["Si", 0.1667, 0.6667, 0.1683], ["Si", 0.3333, 0.0, 0.1683], ["Si", 0.1667, 0.1667, 0.1683], ["Si", 0.3333, 0.5, 0.1683], ["Si", 0.5, 0.8333, 0.1683], ["Si", 0.5, 0.3333, 0.1683], ["Si", 0.6667, 0.6667, 0.1683], ["Si", 0.8333, 0.0, 0.1683], ["Si", 0.6667, 0.1667, 0.1683], ["Si", 0.8333, 0.5, 0.1683], ["Si", 0.0, 0.8333, 0.1683], ["Si", 0.0, 0.3333, 0.1683], ["C", 1.0, 0.5, 0.1822], ["C", 0.1667, 0.8333, 0.1822], ["C", 0.0, 0.0, 0.1822], ["C", 0.1667, 0.3333, 0.1822], ["C", 0.3333, 0.6667, 0.1822], ["C", 0.3333, 0.1667, 0.1822], ["C", 0.5, 0.5, 0.1822], ["C", 0.6667, 0.8333, 0.1822], ["C", 0.5, 1.0, 0.1822], ["C", 0.6667, 0.3333, 0.1822], ["C", 0.8333, 0.6667, 0.1822], ["C", 0.8333, 0.1667, 0.1822], ["Si", 1.0, 0.5, 0.2244], ["Si", 0.1667, 0.8333, 0.2244], ["Si", 0.0, 0.0, 0.2244], ["Si", 0.1667, 0.3333, 0.2244], ["Si", 0.3333, 0.6667, 0.2244], ["Si", 0.3333, 0.1667, 0.2244], ["Si", 0.5, 0.5, 0.2244], ["Si", 0.6667, 0.8333, 0.2244], ["Si", 0.5, 1.0, 0.2244], ["Si", 0.6667, 0.3333, 0.2244], ["Si", 0.8333, 0.6667, 0.2244], ["Si", 0.8333, 0.1667, 0.2244], ["C", 0.1667, 0.6667, 0.2384], ["C", 0.3333, 0.0, 0.2384], ["C", 0.1667, 0.1667, 0.2384], ["C", 0.3333, 0.5, 0.2384], ["C", 0.5, 0.8333, 0.2384], ["C", 0.5, 0.3333, 0.2384], ["C", 0.6667, 0.6667, 0.2384], ["C", 0.8333, 0.0, 0.2384], ["C", 0.6667, 0.1667, 0.2384], ["C", 0.8333, 0.5, 0.2384], ["C", 0.0, 0.8333, 0.2384], ["C", 0.0, 0.3333, 0.2384], ["H", 0.1667, 0.6667, 0.2622], ["H", 0.3333, 0.0, 0.2622], ["H", 0.1667, 0.1667, 0.2622], ["H", 0.3333, 0.5, 0.2622], ["H", 0.5, 0.8333, 0.2622], ["H", 0.5, 0.3333, 0.2622], ["H", 0.6667, 0.6667, 0.2622], ["H", 0.8333, 0.0, 0.2622], ["H", 0.6667, 0.1667, 0.2622], ["H", 0.8333, 0.5, 0.2622], ["H", 0.0, 0.8333, 0.2622], ["H", 0.0, 0.3333, 0.2622], ["O", 0.6924, 0.1956, 0.8474], ["Zr", 0.2756, 0.7487, 0.8773], ["O", 0.9297, 0.4148, 0.9072], ["O", 0.4403, 0.9011, 0.7367], ["Zr", 0.8352, 0.4859, 0.9364], ["O", 0.2162, 0.3985, 0.8578], ["O", 0.5241, 0.5072, 0.964], ["Zr", 0.6377, 0.7225, 0.751], ["O", 0.6785, 0.8379, 0.6492], ["O", 0.9561, 0.4158, 0.7595], ["O", 0.5568, 0.5363, 0.8468], ["O", 0.7074, 0.1369, 0.6975], ["P", 0.7052, 0.5899, 0.8325], ["O", 0.2071, 0.8428, 0.9637], ["Zr", 0.1801, 0.1863, 0.8689], ["N", 0.4279, 0.9875, 0.7873], ["O", 0.6624, 0.3346, 0.7784], ["Zr", 0.7848, 0.3663, 0.8711], ["O", 0.7207, 0.0684, 0.9024], ["N", 0.023, 0.5476, 0.6473], ["O", 0.3984, 0.945, 0.8568], ["O", 0.6493, 0.3518, 0.9068], ["Zr", 0.537, 0.3284, 0.7447], ["Zr", 0.6133, 0.9883, 0.8659], ["O", 0.8193, 0.7403, 0.8472], ["O", 0.1151, 0.0087, 0.8923], ["O", 0.3413, 0.7072, 0.964], ["P", 0.5278, 0.9519, 0.7668], ["N", 0.6813, 0.3392, 0.6499], ["O", 0.953, 0.6027, 0.7867], ["O", 0.6528, 0.3794, 0.7057], ["Zr", 0.9782, 0.8094, 0.8814], ["N", 0.1833, 0.7025, 0.754], ["O", 0.8742, 0.1834, 0.8003], ["N", 0.9303, 0.6061, 0.727], ["Zr", 0.8348, 0.9364, 0.6785], ["O", 0.9985, 0.4164, 0.8377], ["O", 0.2492, 0.625, 0.8407], ["O", 0.8291, 0.8739, 0.9075], ["O", 0.203, 0.3334, 0.648], ["P", 0.8794, 0.0653, 0.8189], ["O", 0.0609, 0.1772, 0.7564], ["N", 0.77, 0.4837, 0.8369], ["O", 0.4288, 0.126, 0.7183], ["O", 0.3431, 0.3252, 0.8984], ["O", 0.0917, 0.7154, 0.8924], ["Zr", 0.4222, 0.5513, 0.8774], ["P", 0.1612, 0.4609, 0.8311], ["O", 0.5554, 0.8263, 0.7764], ["Zr", 0.8245, 0.5072, 0.6777], ["O", 0.6697, 0.3504, 0.9642], ["Zr", 0.8749, 0.1327, 0.7428], ["Zr", 0.9529, 0.7995, 0.8021], ["O", 0.7833, 0.9328, 0.7275], ["O", 0.9212, 0.3772, 0.6905], ["O", 0.3464, 0.1999, 0.6479], ["O", 0.0082, 0.5031, 0.9631], ["Zr", 0.3123, 0.6689, 0.7233], ["O", 0.8684, 0.7742, 0.7554], ["Zr", 0.253, 0.3492, 0.7647], ["P", 0.9411, 0.7619, 0.726], ["N", 0.2049, 0.4222, 0.8015], ["Zr", 0.5481, 0.175, 0.6799], ["O", 0.8473, 0.1772, 0.9629], ["P", 0.3417, 0.3383, 0.6617], ["P", 0.0181, 0.5845, 0.7551], ["O", 0.1815, 0.3653, 0.9638], ["Zr", 0.2845, 0.975, 0.7488], ["Zr", 0.7151, 0.7117, 0.9348], ["O", 0.1962, 0.6978, 0.6904], ["O", 0.8329, 0.6563, 0.965], ["O", 0.4741, 0.4752, 0.6471], ["O", 0.8336, 0.6346, 0.9099], ["O", 0.3504, 0.3355, 0.6943], ["O", 0.094, 0.8458, 0.8391], ["O", 0.5506, 0.5663, 0.9112], ["O", 0.9949, 0.1235, 0.8435], ["O", 0.9919, 0.9862, 0.649], ["Zr", 0.832, 0.3695, 0.7998], ["O", 0.4946, 0.0207, 0.6483], ["O", 0.2644, 0.5711, 0.9045], ["O", 0.2349, 0.4707, 0.734], ["O", 0.6764, 0.8388, 0.9636], ["O", 0.4818, 0.9817, 0.9654], ["O", 0.3056, 0.1664, 0.8392], ["O", 0.8448, 0.7545, 0.6996], ["O", 0.3082, 0.6686, 0.6453], ["Zr", 0.4786, 0.3483, 0.9309], ["N", 0.8456, 0.1545, 0.6492], ["O", 0.3608, 0.1957, 0.9623], ["O", 0.9816, 0.0053, 0.962], ["O", 0.6755, 0.0861, 0.7611], ["O", 0.1498, 0.9338, 0.7858], ["O", 0.1879, 0.8254, 0.6455], ["O", 0.9473, 0.1608, 0.6981], ["O", 0.0927, 0.8951, 0.7237], ["O", 0.4956, 0.7667, 0.8762], ["O", 0.7332, 0.9683, 0.8346], ["P", 0.1734, 0.6789, 0.6572], ["O", 0.364, 0.8642, 0.9187], ["Zr", 0.1068, 0.4198, 0.9281], ["Zr", 0.8765, 0.0646, 0.9289], ["Zr", 0.2988, 0.9966, 0.8213], ["O", 0.337, 0.1993, 0.7632], ["O", 0.5081, 0.4959, 0.7553], ["O", 0.902, 0.9627, 0.7987], ["O", 0.5169, 0.7047, 0.7186], ["P", 0.3479, 0.8487, 0.9513], ["P", 0.8586, 0.2213, 0.6806], ["O", 0.713, 0.6419, 0.8003], ["O", 0.0457, 0.2284, 0.9091], ["O", 0.8252, 0.6499, 0.6473]]}, "structure_after_r2scan": {"lattice_angstrom": [[9.228, 5.328, 0.0], [-9.228, 5.328, 0.0], [0.0, 0.0, 44.889]], "sites_fractional": [["Si", 0.9996, 0.504, 0.6101], ["Si", 0.1669, 0.832, 0.6087], ["Si", 0.9954, 0.9938, 0.6121], ["Si", 0.1678, 0.3318, 0.6106], ["Si", 0.3295, 0.6662, 0.6088], ["Si", 0.3341, 0.1689, 0.6096], ["Si", 0.4984, 0.4971, 0.6096], ["Si", 0.6664, 0.8319, 0.612], ["Si", 0.4995, 0.0026, 0.6119], ["Si", 0.6691, 0.3307, 0.6119], ["Si", 0.8302, 0.6594, 0.6114], ["Si", 0.8318, 0.1623, 0.6127], ["C", 0.1667, 0.6671, 0.5942], ["C", 0.3325, 0.0017, 0.5969], ["C", 0.1638, 0.1632, 0.5975], ["C", 0.3324, 0.4996, 0.5965], ["C", 0.4995, 0.8335, 0.5981], ["C", 0.501, 0.3326, 0.5964], ["C", 0.6647, 0.6647, 0.5975], ["C", 0.8324, 0.9973, 0.5971], ["C", 0.6672, 0.1643, 0.597], ["C", 0.8316, 0.4968, 0.5959], ["C", 0.998, 0.8299, 0.5974], ["C", 0.0005, 0.333, 0.5986], ["Si", 0.1663, 0.6665, 0.5534], ["Si", 0.3335, 0.0008, 0.5545], ["Si", 0.1655, 0.1655, 0.5547], ["Si", 0.3329, 0.5, 0.5543], ["Si", 0.5006, 0.834, 0.5551], ["Si", 0.5009, 0.3332, 0.5544], ["Si", 0.6663, 0.6662, 0.5549], ["Si", 0.8329, 0.9994, 0.555], ["Si", 0.667, 0.1662, 0.5551], ["Si", 0.8328, 0.4991, 0.5545], ["Si", 0.9992, 0.8324, 0.5549], ["Si", 0.9998, 0.333, 0.5552], ["C", 0.1667, 0.5, 0.5405], ["C", 0.3333, 0.8333, 0.5405], ["C", 0.1667, 1.0, 0.5405], ["C", 0.3333, 0.3333, 0.5405], ["C", 0.5, 0.6667, 0.5405], ["C", 0.5, 0.1667, 0.5405], ["C", 0.6667, 0.5, 0.5405], ["C", 0.8333, 0.8333, 0.5405], ["C", 0.6667, 1.0, 0.5405], ["C", 0.8333, 0.3333, 0.5405], ["C", 0.0, 0.6667, 0.5405], ["C", 0.0, 0.1667, 0.5405], ["Si", 0.1667, 0.5, 0.4983], ["Si", 0.3333, 0.8333, 0.4983], ["Si", 0.1667, 1.0, 0.4983], ["Si", 0.3333, 0.3333, 0.4983], ["Si", 0.5, 0.6667, 0.4983], ["Si", 0.5, 0.1667, 0.4983], ["Si", 0.6667, 0.5, 0.4983], ["Si", 0.8333, 0.8333, 0.4983], ["Si", 0.6667, 1.0, 0.4983], ["Si", 0.8333, 0.3333, 0.4983], ["Si", 0.0, 0.6667, 0.4983], ["Si", 0.0, 0.1667, 0.4983], ["C", 0.1667, 0.6667, 0.4843], ["C", 0.3333, 0.0, 0.4843], ["C", 0.1667, 0.1667, 0.4843], ["C", 0.3333, 0.5, 0.4843], ["C", 0.5, 0.8333, 0.4843], ["C", 0.5, 0.3333, 0.4843], ["C", 0.6667, 0.6667, 0.4843], ["C", 0.8333, 0.0, 0.4843], ["C", 0.6667, 0.1667, 0.4843], ["C", 0.8333, 0.5, 0.4843], ["C", 0.0, 0.8333, 0.4843], ["C", 0.0, 0.3333, 0.4843], ["Si", 0.1667, 0.6667, 0.4422], ["Si", 0.3333, 0.0, 0.4422], ["Si", 0.1667, 0.1667, 0.4422], ["Si", 0.3333, 0.5, 0.4422], ["Si", 0.5, 0.8333, 0.4422], ["Si", 0.5, 0.3333, 0.4422], ["Si", 0.6667, 0.6667, 0.4422], ["Si", 0.8333, 0.0, 0.4422], ["Si", 0.6667, 0.1667, 0.4422], ["Si", 0.8333, 0.5, 0.4422], ["Si", 0.0, 0.8333, 0.4422], ["Si", 0.0, 0.3333, 0.4422], ["C", 1.0, 0.5, 0.4283], ["C", 0.1667, 0.8333, 0.4283], ["C", 0.0, 0.0, 0.4283], ["C", 0.1667, 0.3333, 0.4283], ["C", 0.3333, 0.6667, 0.4283], ["C", 0.3333, 0.1667, 0.4283], ["C", 0.5, 0.5, 0.4283], ["C", 0.6667, 0.8333, 0.4283], ["C", 0.5, 1.0, 0.4283], ["C", 0.6667, 0.3333, 0.4283], ["C", 0.8333, 0.6667, 0.4283], ["C", 0.8333, 0.1667, 0.4283], ["Si", 1.0, 0.5, 0.3861], ["Si", 0.1667, 0.8333, 0.3861], ["Si", 0.0, 0.0, 0.3861], ["Si", 0.1667, 0.3333, 0.3861], ["Si", 0.3333, 0.6667, 0.3861], ["Si", 0.3333, 0.1667, 0.3861], ["Si", 0.5, 0.5, 0.3861], ["Si", 0.6667, 0.8333, 0.3861], ["Si", 0.5, 1.0, 0.3861], ["Si", 0.6667, 0.3333, 0.3861], ["Si", 0.8333, 0.6667, 0.3861], ["Si", 0.8333, 0.1667, 0.3861], ["C", 0.1667, 0.6667, 0.3721], ["C", 0.3333, 0.0, 0.3721], ["C", 0.1667, 0.1667, 0.3721], ["C", 0.3333, 0.5, 0.3721], ["C", 0.5, 0.8333, 0.3721], ["C", 0.5, 0.3333, 0.3721], ["C", 0.6667, 0.6667, 0.3721], ["C", 0.8333, 0.0, 0.3721], ["C", 0.6667, 0.1667, 0.3721], ["C", 0.8333, 0.5, 0.3721], ["C", 0.0, 0.8333, 0.3721], ["C", 0.0, 0.3333, 0.3721], ["H", 0.1667, 0.6667, 0.3482], ["H", 0.3333, 0.0, 0.3482], ["H", 0.1667, 0.1667, 0.3482], ["H", 0.3333, 0.5, 0.3482], ["H", 0.5, 0.8333, 0.3482], ["H", 0.5, 0.3333, 0.3482], ["H", 0.6667, 0.6667, 0.3482], ["H", 0.8333, 0.0, 0.3482], ["H", 0.6667, 0.1667, 0.3482], ["H", 0.8333, 0.5, 0.3482], ["H", 0.0, 0.8333, 0.3482], ["H", 0.0, 0.3333, 0.3482], ["Si", 0.9995, 0.4984, 0.9997], ["Si", 0.1695, 0.8349, 0.0009], ["Si", 0.9966, 0.0015, 0.9972], ["Si", 0.1681, 0.3355, 0.9992], ["Si", 0.3347, 0.6698, 0.0013], ["Si", 0.3345, 0.1697, 0.9987], ["Si", 0.5024, 0.4987, 0.0003], ["Si", 0.6687, 0.836, 0.0], ["Si", 0.499, 0.9999, 0.0015], ["Si", 0.6652, 0.3345, 0.0001], ["Si", 0.8332, 0.6654, 0.0], ["Si", 0.8367, 0.1693, 0.9988], ["C", 0.1659, 0.666, 0.014], ["C", 0.3337, 0.0026, 0.0142], ["C", 0.1662, 0.167, 0.0125], ["C", 0.3358, 0.5027, 0.0131], ["C", 0.5016, 0.8346, 0.0145], ["C", 0.4997, 0.333, 0.0145], ["C", 0.6679, 0.6682, 0.0138], ["C", 0.8331, 0.002, 0.0138], ["C", 0.6673, 0.1672, 0.0127], ["C", 0.8342, 0.4999, 0.014], ["C", 0.0014, 0.8348, 0.0121], ["C", 0.0013, 0.3345, 0.0138], ["Si", 0.1659, 0.6659, 0.0562], ["Si", 0.3332, 0.001, 0.0562], ["Si", 0.1662, 0.1664, 0.0551], ["Si", 0.3337, 0.5004, 0.0558], ["Si", 0.5007, 0.8335, 0.0564], ["Si", 0.4997, 0.333, 0.0561], ["Si", 0.6669, 0.6669, 0.056], ["Si", 0.8335, 0.0006, 0.0557], ["Si", 0.6668, 0.1666, 0.0557], ["Si", 0.8335, 0.4999, 0.056], ["Si", 0.0003, 0.8339, 0.0554], ["Si", 0.0, 0.3331, 0.0558], ["C", 0.1667, 0.5, 0.07], ["C", 0.3333, 0.8333, 0.07], ["C", 0.1667, 1.0, 0.07], ["C", 0.3333, 0.3333, 0.07], ["C", 0.5, 0.6667, 0.07], ["C", 0.5, 0.1667, 0.07], ["C", 0.6667, 0.5, 0.07], ["C", 0.8333, 0.8333, 0.07], ["C", 0.6667, 1.0, 0.07], ["C", 0.8333, 0.3333, 0.07], ["C", 0.0, 0.6667, 0.07], ["C", 0.0, 0.1667, 0.07], ["Si", 0.1667, 0.5, 0.1122], ["Si", 0.3333, 0.8333, 0.1122], ["Si", 0.1667, 1.0, 0.1122], ["Si", 0.3333, 0.3333, 0.1122], ["Si", 0.5, 0.6667, 0.1122], ["Si", 0.5, 0.1667, 0.1122], ["Si", 0.6667, 0.5, 0.1122], ["Si", 0.8333, 0.8333, 0.1122], ["Si", 0.6667, 1.0, 0.1122], ["Si", 0.8333, 0.3333, 0.1122], ["Si", 0.0, 0.6667, 0.1122], ["Si", 0.0, 0.1667, 0.1122], ["C", 0.1667, 0.6667, 0.1262], ["C", 0.3333, 0.0, 0.1262], ["C", 0.1667, 0.1667, 0.1262], ["C", 0.3333, 0.5, 0.1262], ["C", 0.5, 0.8333, 0.1262], ["C", 0.5, 0.3333, 0.1262], ["C", 0.6667, 0.6667, 0.1262], ["C", 0.8333, 0.0, 0.1262], ["C", 0.6667, 0.1667, 0.1262], ["C", 0.8333, 0.5, 0.1262], ["C", 0.0, 0.8333, 0.1262], ["C", 0.0, 0.3333, 0.1262], ["Si", 0.1667, 0.6667, 0.1683], ["Si", 0.3333, 0.0, 0.1683], ["Si", 0.1667, 0.1667, 0.1683], ["Si", 0.3333, 0.5, 0.1683], ["Si", 0.5, 0.8333, 0.1683], ["Si", 0.5, 0.3333, 0.1683], ["Si", 0.6667, 0.6667, 0.1683], ["Si", 0.8333, 0.0, 0.1683], ["Si", 0.6667, 0.1667, 0.1683], ["Si", 0.8333, 0.5, 0.1683], ["Si", 0.0, 0.8333, 0.1683], ["Si", 0.0, 0.3333, 0.1683], ["C", 1.0, 0.5, 0.1822], ["C", 0.1667, 0.8333, 0.1822], ["C", 0.0, 0.0, 0.1822], ["C", 0.1667, 0.3333, 0.1822], ["C", 0.3333, 0.6667, 0.1822], ["C", 0.3333, 0.1667, 0.1822], ["C", 0.5, 0.5, 0.1822], ["C", 0.6667, 0.8333, 0.1822], ["C", 0.5, 1.0, 0.1822], ["C", 0.6667, 0.3333, 0.1822], ["C", 0.8333, 0.6667, 0.1822], ["C", 0.8333, 0.1667, 0.1822], ["Si", 1.0, 0.5, 0.2244], ["Si", 0.1667, 0.8333, 0.2244], ["Si", 0.0, 0.0, 0.2244], ["Si", 0.1667, 0.3333, 0.2244], ["Si", 0.3333, 0.6667, 0.2244], ["Si", 0.3333, 0.1667, 0.2244], ["Si", 0.5, 0.5, 0.2244], ["Si", 0.6667, 0.8333, 0.2244], ["Si", 0.5, 1.0, 0.2244], ["Si", 0.6667, 0.3333, 0.2244], ["Si", 0.8333, 0.6667, 0.2244], ["Si", 0.8333, 0.1667, 0.2244], ["C", 0.1667, 0.6667, 0.2384], ["C", 0.3333, 0.0, 0.2384], ["C", 0.1667, 0.1667, 0.2384], ["C", 0.3333, 0.5, 0.2384], ["C", 0.5, 0.8333, 0.2384], ["C", 0.5, 0.3333, 0.2384], ["C", 0.6667, 0.6667, 0.2384], ["C", 0.8333, 0.0, 0.2384], ["C", 0.6667, 0.1667, 0.2384], ["C", 0.8333, 0.5, 0.2384], ["C", 0.0, 0.8333, 0.2384], ["C", 0.0, 0.3333, 0.2384], ["H", 0.1667, 0.6667, 0.2622], ["H", 0.3333, 0.0, 0.2622], ["H", 0.1667, 0.1667, 0.2622], ["H", 0.3333, 0.5, 0.2622], ["H", 0.5, 0.8333, 0.2622], ["H", 0.5, 0.3333, 0.2622], ["H", 0.6667, 0.6667, 0.2622], ["H", 0.8333, 0.0, 0.2622], ["H", 0.6667, 0.1667, 0.2622], ["H", 0.8333, 0.5, 0.2622], ["H", 0.0, 0.8333, 0.2622], ["H", 0.0, 0.3333, 0.2622], ["O", 0.6254, 0.1396, 0.8502], ["Zr", 0.2142, 0.7038, 0.8807], ["O", 0.8854, 0.3731, 0.9071], ["O", 0.3883, 0.8816, 0.7408], ["Zr", 0.8201, 0.4743, 0.9349], ["O", 0.1566, 0.3589, 0.8578], ["O", 0.5124, 0.4946, 0.9639], ["Zr", 0.6007, 0.7105, 0.7569], ["O", 0.6738, 0.8299, 0.6487], ["O", 0.8896, 0.3629, 0.7591], ["O", 0.4987, 0.4958, 0.846], ["O", 0.6856, 0.1235, 0.6974], ["P", 0.6463, 0.5396, 0.8321], ["O", 0.1999, 0.8354, 0.9637], ["Zr", 0.1258, 0.1475, 0.8701], ["N", 0.3868, 0.9809, 0.7904], ["O", 0.6048, 0.3158, 0.7725], ["Zr", 0.7349, 0.3192, 0.8702], ["O", 0.6741, 0.02, 0.9055], ["N", 0.0153, 0.5416, 0.6474], ["O", 0.3397, 0.8974, 0.8592], ["O", 0.6045, 0.3148, 0.9059], ["Zr", 0.486, 0.3222, 0.7387], ["Zr", 0.5562, 0.9411, 0.8699], ["O", 0.769, 0.6825, 0.8477], ["O", 0.0728, 0.9681, 0.8914], ["O", 0.3367, 0.7, 0.9638], ["P", 0.4829, 0.94, 0.7698], ["N", 0.6715, 0.3284, 0.6496], ["O", 0.8903, 0.5505, 0.7872], ["O", 0.6258, 0.3663, 0.7038], ["Zr", 0.927, 0.7688, 0.8828], ["N", 0.1308, 0.6424, 0.7585], ["O", 0.8105, 0.1236, 0.801], ["N", 0.8968, 0.5766, 0.7273], ["Zr", 0.8278, 0.9234, 0.6782], ["O", 0.9232, 0.3561, 0.8394], ["O", 0.1584, 0.5803, 0.844], ["O", 0.7925, 0.839, 0.9081], ["O", 0.2004, 0.3305, 0.648], ["P", 0.8192, 0.0102, 0.8205], ["O", 0.0173, 0.1489, 0.7594], ["N", 0.6941, 0.4191, 0.8347], ["O", 0.3942, 0.1115, 0.7165], ["O", 0.2995, 0.2895, 0.8977], ["O", 0.0354, 0.6762, 0.9003], ["Zr", 0.3663, 0.5073, 0.8776], ["P", 0.0898, 0.419, 0.8329], ["O", 0.5184, 0.8223, 0.7806], ["Zr", 0.8108, 0.4944, 0.6775], ["O", 0.6651, 0.3424, 0.9637], ["Zr", 0.8313, 0.1068, 0.746], ["Zr", 0.904, 0.7511, 0.8035], ["O", 0.7443, 0.9077, 0.732], ["O", 0.9038, 0.3612, 0.6904], ["O", 0.3429, 0.198, 0.6481], ["O", 0.9932, 0.4917, 0.9624], ["Zr", 0.2671, 0.6406, 0.7274], ["O", 0.8251, 0.7359, 0.7562], ["Zr", 0.2045, 0.3283, 0.7669], ["P", 0.9072, 0.7324, 0.7279], ["N", 0.1408, 0.3984, 0.8022], ["Zr", 0.5291, 0.1622, 0.68], ["O", 0.8478, 0.1771, 0.9622], ["P", 0.3392, 0.337, 0.6616], ["P", 0.965, 0.5357, 0.7569], ["O", 0.173, 0.3516, 0.9632], ["Zr", 0.2496, 0.9783, 0.7512], ["Zr", 0.6712, 0.6757, 0.9355], ["O", 0.1826, 0.6897, 0.6912], ["O", 0.8217, 0.6509, 0.9634], ["O", 0.471, 0.4724, 0.6469], ["O", 0.7686, 0.5904, 0.9084], ["O", 0.3475, 0.3364, 0.6942], ["O", 0.0401, 0.7914, 0.8413], ["O", 0.5004, 0.5367, 0.9113], ["O", 0.9467, 0.0727, 0.8424], ["O", 0.984, 0.9789, 0.6488], ["Zr", 0.7451, 0.3096, 0.7969], ["O", 0.487, 0.0147, 0.6477], ["O", 0.2093, 0.5291, 0.9055], ["O", 0.1903, 0.4346, 0.7329], ["O", 0.6694, 0.8348, 0.963], ["O", 0.474, 0.9734, 0.9643], ["O", 0.2505, 0.1279, 0.8398], ["O", 0.8268, 0.7394, 0.6998], ["O", 0.2997, 0.6626, 0.6457], ["Zr", 0.4459, 0.3237, 0.9291], ["N", 0.8355, 0.1427, 0.6499], ["O", 0.3479, 0.1809, 0.9625], ["O", 0.9733, 0.9969, 0.9618], ["O", 0.6277, 0.0788, 0.7621], ["O", 0.1011, 0.8983, 0.7884], ["O", 0.1818, 0.8192, 0.6457], ["O", 0.9174, 0.1355, 0.7005], ["O", 0.0598, 0.8666, 0.727], ["O", 0.4312, 0.7174, 0.8745], ["O", 0.681, 0.9219, 0.8392], ["P", 0.1647, 0.6721, 0.6579], ["O", 0.3436, 0.8434, 0.9182], ["Zr", 0.0595, 0.3722, 0.93], ["Zr", 0.8363, 0.0244, 0.9311], ["Zr", 0.2461, 0.9551, 0.825], ["O", 0.2906, 0.1821, 0.7608], ["O", 0.4578, 0.4786, 0.7569], ["O", 0.831, 0.9004, 0.8], ["O", 0.4767, 0.691, 0.7251], ["P", 0.3383, 0.8383, 0.9511], ["P", 0.84, 0.2042, 0.6817], ["O", 0.6596, 0.6011, 0.8005], ["O", 0.0014, 0.1853, 0.9089], ["O", 0.819, 0.6425, 0.6472]]}, "definitions": "The barrier for holes is the channel's valence edge less the insulator's, and that for electrons is the insulator's conduction edge less the channel's. By our own rule, the glass's valence edge passes over one filled level for every 20 anions, which in oxides usually puts it 0.2 to 0.7 eV under the highest, and with nitrogen can put it further. Its conduction edge passes over up to as many empty levels that are spread over fewer than ten atoms.", "run_times": ["r²SCAN and HSE06 on the channel's crystal (8 atoms): 8 s on 16 vCPUs (Intel Xeon).", "melt, quench and vibrations of the glass with PET-MAD, 6 runs (101 atoms): 895 to 1,616 s each on 4 vCPUs (AMD EPYC, Intel Xeon).", "r²SCAN relaxation of the glass in the DFT code, 6 runs (101 atoms): 253 to 1,035 s each on 16 vCPUs (Intel Xeon).", "levels of the glass in the DFT code, once with HSE06 and twice with dielectric-dependent PBE0, 6 runs (101 atoms): 325 to 473 s each on 16 vCPUs (Intel Xeon).", "melt and quench of the insulator on the channel with PET-MAD, 10 runs (280 atoms): 1,413 to 1,715 s each on 16 vCPUs (AMD EPYC).", "r²SCAN relaxation of the stack in the DFT code, 10 runs (376 atoms): 266 to 658 s each on 16 vCPUs (Intel Xeon)."]}